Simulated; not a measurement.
{"series": "Exchange of Me in BiMe3 with a co-reactant, in the gas", "what_changes": "the co-reactant", "about": "These values are gathered from the members' own records, and the series may have further members that aren't given here. A pair of members is compared in the methods that have both. The methods disagree on it if two put it in opposite orders, each by more than any stated margin, and it's otherwise too close to tell if one is within that margin. Signs are counted likewise. A percentage is null where the mean size is within the margin. Agreement between methods doesn't show that they're right.", "quantities": [{"quantity": "the reaction's enthalpy at 298 K, in kJ/mol", "methods_and_checks": ["Single points, in Gaussian bases, on PBE0-D3(BJ) structures, with shared vibrational and spin–orbit terms. CCSD(T) is in a triple-zeta basis, with MP2's correction to quadruple zeta. A member may never have been made. The check that follows covers only the members that are marked as within it. On 30 measured exchange enthalpies (nearly all the mean, per ligand, of replacing all of a centre's halides, methyls or hydrides with HF or water), ωB97M-V is off by a mean of 5 kJ/mol (11%), and passes the marks that were set beforehand."], "members": [{"member": "HF, which leaves F on the centre and gives H–Me", "ωB97M-V": -82.9, "PBE0-D3(BJ)": -75.5, "r²SCAN-D4": -91.1, "ωB97M(2)": -80.8, "CCSD(T)": -70.0}, {"member": "NH3, which leaves NH2 on the centre and gives H–Me", "ωB97M-V": -9.9, "PBE0-D3(BJ)": -7.7, "r²SCAN-D4": -14.3, "ωB97M(2)": -11.1, "CCSD(T)": -9.0}, {"member": "H2O, which leaves OH on the centre and gives H–Me", "ωB97M-V": -36.8, "PBE0-D3(BJ)": -32.1, "r²SCAN-D4": -44.7, "ωB97M(2)": -38.5, "CCSD(T)": -32.6}], "agreement": {"margin": 4.0, "all methods": {"on_each_member's_sign": {"agree": 3, "disagree": 0}, "on_each_pair's_order": {"agree": 3, "disagree": 0}}, "PBE0-D3(BJ) against ωB97M-V": {"on_each_member's_sign": {"agree": 3, "disagree": 0}, "on_each_pair's_order": {"agree": 3, "disagree": 0}, "mean_difference": 4.77, "mean_absolute_difference_as_percent_of_the_mean_size": 11.0, "mean_absolute_difference_in_changes_between_members_as_percent_of_their_mean_size": 7.1}, "r²SCAN-D4 against ωB97M-V": {"on_each_member's_sign": {"agree": 3, "disagree": 0}, "on_each_pair's_order": {"agree": 3, "disagree": 0}, "mean_difference": -6.83, "mean_absolute_difference_as_percent_of_the_mean_size": 15.8, "mean_absolute_difference_in_changes_between_members_as_percent_of_their_mean_size": 5.2}, "ωB97M(2) against ωB97M-V": {"on_each_member's_sign": {"agree": 3, "disagree": 0}, "on_each_pair's_order": {"agree": 3, "disagree": 0}, "mean_difference": -0.267, "mean_absolute_difference_as_percent_of_the_mean_size": 3.9, "mean_absolute_difference_in_changes_between_members_as_percent_of_their_mean_size": 5.2}, "CCSD(T) against ωB97M-V": {"on_each_member's_sign": {"agree": 3, "disagree": 0}, "on_each_pair's_order": {"agree": 3, "disagree": 0}, "mean_difference": 6.0, "mean_absolute_difference_as_percent_of_the_mean_size": 13.9, "mean_absolute_difference_in_changes_between_members_as_percent_of_their_mean_size": 16.4}}}, {"quantity": "the saddle point's enthalpy over the separate reactants at 298 K, in kJ/mol", "methods_and_checks": ["Single points, in Gaussian bases, on PBE0-D3(BJ) structures, with shared vibrational and spin–orbit terms. CCSD(T) is in a triple-zeta basis, with MP2's correction to quadruple zeta. A member may never have been made. The check that follows covers only the members that are marked as within it. A check on 9 measured activation energies (of β-hydride elimination from alkyls of B, Al and Ga, and of the decay of SiH4, Si2H6 and GeH4) missed its marks, as only 5 gave a saddle in PBE0. With ωB97M-V added for such saddles, 9 of the same cases give one, and ωB97M-V is off by a mean of 10 kJ/mol (6.3%), and most on Si2H6, whose saddle lies under its products. Its changes between like molecules are 83% off, and too few are clear for a verdict. Any complex of the two reactants isn't calculated here. Where a Lewis acid meets a base such as NH3 or H2O, the barrier from their complex can be higher by 100 kJ/mol or more."], "members": [{"member": "HF, which leaves F on the centre and gives H–Me", "ωB97M-V": 95.3, "PBE0-D3(BJ)": 90.6, "r²SCAN-D4": 75.3, "ωB97M(2)": 102.9, "CCSD(T)": 112.2}, {"member": "NH3, which leaves NH2 on the centre and gives H–Me", "ωB97M-V": 178.1, "PBE0-D3(BJ)": 165.0, "r²SCAN-D4": 159.1, "ωB97M(2)": 182.6, "CCSD(T)": 184.1}, {"member": "H2O, which leaves OH on the centre and gives H–Me", "ωB97M-V": 152.7, "PBE0-D3(BJ)": 143.6, "r²SCAN-D4": 130.9, "ωB97M(2)": 158.2, "CCSD(T)": 162.6}], "agreement": {"margin": 4.0, "all methods": {"on_each_member's_sign": {"agree": 3, "disagree": 0}, "on_each_pair's_order": {"agree": 3, "disagree": 0}}, "PBE0-D3(BJ) against ωB97M-V": {"on_each_member's_sign": {"agree": 3, "disagree": 0}, "on_each_pair's_order": {"agree": 3, "disagree": 0}, "mean_difference": -8.97, "mean_absolute_difference_as_percent_of_the_mean_size": 6.3, "mean_absolute_difference_in_changes_between_members_as_percent_of_their_mean_size": 10.1}, "r²SCAN-D4 against ωB97M-V": {"on_each_member's_sign": {"agree": 3, "disagree": 0}, "on_each_pair's_order": {"agree": 3, "disagree": 0}, "mean_difference": -20.3, "mean_absolute_difference_as_percent_of_the_mean_size": 14.3, "mean_absolute_difference_in_changes_between_members_as_percent_of_their_mean_size": 3.4}, "ωB97M(2) against ωB97M-V": {"on_each_member's_sign": {"agree": 3, "disagree": 0}, "on_each_pair's_order": {"agree": 3, "disagree": 0}, "mean_difference": 5.87, "mean_absolute_difference_as_percent_of_the_mean_size": 4.1, "mean_absolute_difference_in_changes_between_members_as_percent_of_their_mean_size": 3.7}, "CCSD(T) against ωB97M-V": {"on_each_member's_sign": {"agree": 3, "disagree": 0}, "on_each_pair's_order": {"agree": 3, "disagree": 0}, "mean_difference": 10.9, "mean_absolute_difference_as_percent_of_the_mean_size": 7.7, "mean_absolute_difference_in_changes_between_members_as_percent_of_their_mean_size": 13.2}}}]}